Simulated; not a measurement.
{"formula": "MoCrRh4", "space_group": "Amm2", "property": "magnetic ground state among collinear orders", "method": {"name": "r²SCAN", "program": "dft", "known_error": "On metals of V to Ni other than oxides and halides in our tests, it told rightly whether a magnet has a net moment or is an antiferromagnet in 82 of 96, made strong magnets' net moments 14% too large on average, and gave moments to 13 of 22 that have no magnetic order. Its competing phases and elements may have used any of our builds. Put on one zero, their energies agreed within 0.13 meV per atom in nine of ten, but about one magnetic run in fifty ended in another state."}, "notes": ["The moments are spins alone, and a site's is that within a sphere whose radius is about 0.4 of its atom's shortest bond.", "r²SCAN puts the magnetic metals Cr, Fe and Co too low in energy beside many of their compounds, so one that has been made can seem unstable, most of all where that element is among its competing phases.", "Plain r²SCAN's moments in the antiferromagnetic metals that we tested were about right where the measured ones are large, but 1 to 2 μB too high where those are about 2 μB or less. Plain r²SCAN also gives moments, small or large, to many metals that have no magnetic order."], "caution": "Some of these results are doubtful; see the notes after them.", "structure": {"cell": {"a": 4.333, "b": 2.731, "c": 14.056}, "sites": [["Mo", "2a", 0, 0, 0], ["Cr", "2b", 0.5, 0, 0.2223], ["Rh", "2a", 0, 0, 0.3352], ["Rh", "2a", 0, 0, 0.6697], ["Rh", "2b", 0.5, 0, 0.5569], ["Rh", "2b", 0.5, 0, 0.8858]], "relaxed_in": "r²SCAN", "starting_structure": "a calculated one from the Alexandria database"}, "values": {"magnetic_order": "antiferromagnetic", "kind_of_order_is_decided_in_this_method": true, "net_moment_μB_per_formula_unit": 0.0, "site_moments_μB": {"Cr": [2.62, -2.62]}, "list_of_orders": [{"order": "the ground state's order (spins opposed in all of the Cr–Cr pairs at 2.74 Å, all at 4.33 Å and half at 7.15 Å)", "energy_meV_per_magnetic_atom": -171}, {"order": "spins opposed in all of the Cr–Cr pairs at 2.74 Å, none at 4.33 Å and half at 7.15 Å", "energy_meV_per_magnetic_atom": -162}, {"order": "spins opposed in half of the Cr–Cr pairs at 2.74 Å, all at 4.33 Å and 3/4 at 7.15 Å", "energy_meV_per_magnetic_atom": -103}, {"order": "spins opposed in half of the Cr–Cr pairs at 2.74 Å, none at 4.33 Å and 1/4 at 7.15 Å", "energy_meV_per_magnetic_atom": -51}, {"order": "parallel spins", "energy_meV_per_magnetic_atom": 0}]}, "ground_state": {"method": "r²SCAN", "program": "dft", "energy_above_hull_meV_per_atom": 57}, "notes_on_the_results": {"notes": ["By their coarse meshes of k-points, the list's energies can be several meV off.", "Spins are opposed in all of the Cr–Cr pairs at 2.73 Å. The spins form alternating (111) layers, 2.3 Å apart.", "This is the lowest state found from ten collinear starts. The list's distances and energies, per Cr, are from rougher runs with fewer k-points, on the structure relaxed from parallel spins. With the two compared states relaxed and with the full k-points, this state lies 170 meV per Cr below parallel spins. The list leaves out further states, from −25 up."]}}